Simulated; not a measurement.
{"formula": "C30H28N2O4", "space_group": "P-1", "property": "effective masses", "method": {"name": "r²SCAN+rVV10 without spin–orbit coupling or phonons, as the bare bands' conductivity masses, averaged over each edge's carriers at 300 K", "program": "The DFT code and BoltzTraP2 26.3.1"}, "notes": ["A carrier's mass is the harmonic mean over directions.", "The distance to the next band is the least at one k-point, among the states within 0.1 eV of the edge.", "A density-of-states mass gives the effective density of states at 300 K, and can lie under the conductivity mass where a band isn't parabolic.", "Values are capped at 50 mₑ. A heavier mass is only rough, and the interpolation's noise can make it far too light.", "Coordinates of k are in the reciprocal axes of the conventional cell.", "The remaining notes are on the crystal's structure and ground state.", "In a crystal of molecules, the gap in r²SCAN+rVV10 was typically 35 to 45% narrower than by G₀W₀ in our tests."], "structure": {"cell": {"a": 5.793, "b": 8.231, "c": 12.756, "alpha": 71.89, "beta": 83.07, "gamma": 80.05}, "sites": [["C", "2i", 0.0108, 0.345, 0.4816], ["C", "2i", 0.1079, 0.6383, 0.4197], ["C", "2i", 0.1152, 0.4764, 0.4041], ["C", "2i", 0.1164, 0.4451, 0.2151], ["C", "2i", 0.1414, 0.8329, 0.2222], ["C", "2i", 0.1577, 0.9516, 0.3763], ["C", "2i", 0.2224, 0.7881, 0.3395], ["C", "2i", 0.2664, 0.3336, 0.0458], ["C", "2i", 0.2884, 0.3587, 0.1462], ["C", "2i", 0.3148, 0.7936, 0.8426], ["C", "2i", 0.3347, 0.8189, 0.9442], ["C", "2i", 0.4559, 0.333, 0.3087], ["C", "2i", 0.459, 0.2434, 0.001], ["C", "2i", 0.4933, 0.2954, 0.2011], ["C", "2i", 0.4911, 0.7415, 0.3365], ["H", "2i", -0.0323, 0.9918, 0.3826], ["H", "2i", 0.0231, 0.2253, 0.4618], ["H", "2i", 0.0498, 0.149, 0.7776], ["H", "2i", 0.108, 0.3812, 0.0021], ["H", "2i", 0.2116, 0.7332, 0.183], ["H", "2i", 0.1558, 0.8418, 0.7993], ["H", "2i", 0.2055, 0.9525, 0.171], ["H", "2i", 0.1876, 0.8883, 0.9812], ["H", "2i", 0.2274, 0.9346, 0.4553], ["H", "2i", 0.2364, 0.0555, 0.3144], ["H", "2i", 0.4299, 0.1468, 0.7168], ["H", "2i", 0.4465, 0.2223, 0.9222], ["H", "2i", 0.4482, 0.2904, 0.5809], ["H", "2i", 0.4445, 0.367, 0.6961], ["O", "2i", 0.083, 0.4861, 0.8031], ["O", "2i", 0.4182, 0.7145, 0.6155], ["N", "2i", 0.2316, 0.433, 0.3085]], "relaxed_in": "r²SCAN+rVV10", "starting_structure": "a measured one from the Crystallography Open Database"}, "values": {"electron_mass_mₑ": 12, "electron_masses_by_direction_mₑ": {"at 2° from a": 5.2, "at 19° from b": 24, "at 17° from the normal to the ab plane": "over 50"}, "electron_density_of_states_mass_mₑ": 9.2, "effective_density_of_conduction_states_at_300_K_per_cm3": 7e+20, "conduction_bottom_at": "zone-boundary point k = (0.5, 0.5, 0)", "distance_to_the_next_conduction_band_eV": 0.0, "hole_mass_mₑ": 9.2, "hole_masses_by_direction_mₑ": {"along a": 3.2, "at 11° from b": "over 50", "normal to the ab plane": "over 50"}, "hole_density_of_states_mass_mₑ": 8.6, "effective_density_of_valence_states_at_300_K_per_cm3": 6.4e+20, "valence_top_at": "Γ", "distance_to_the_next_valence_band_eV": 0.2}, "ground_state": {"method": "r²SCAN+rVV10", "program": "dft", "energy_above_hull_meV_per_atom": 161, "magnetic_order": "none"}, "notes_on_the_results": {"notes": ["Electrons, whose edge lies at the zone-boundary point k = (0.5, 0.5, 0): 5.24 mₑ at 2° from a, 23.9 at 19° from b and 72 at 17° from the normal to the ab plane, with a harmonic mean of 12.2. Their density-of-states mass, with all bands and valleys, is 9.18 mₑ. At the edge's own wavevector, the next band lies 0.07 eV higher. Among the states within 0.1 eV of the edge, that vertical distance falls to zero.", "Holes, whose edge lies at Γ: 3.16 mₑ along a, 140 at 11° from b and 600 normal to the ab plane, with a harmonic mean of 9.23. Their density-of-states mass, with all bands and valleys, is 8.65 mₑ. At the edge's own wavevector, the next band lies 0.33 eV lower. Among the states within 0.1 eV of the edge, that vertical distance falls to about 0.20 eV."], "on_the_method": {"known_error": "We have no test on crystals of molecules or on bands as narrow as its electrons' and holes', whose masses depend strongly on the functional, and whose real carriers often hop as small polarons."}}, "run_times": {"this_property": ["r²SCAN+rVV10 single point with band energies, 5 runs (64 atoms, 24 k-points): from 12 s (bands at 1 k-point) to 53 s (bands at 320 k-points) on 16 vCPUs, summing to 2.5 min.", "BoltzTraP2, band interpolation and Boltzmann transport (64 atoms, 4 bands, 258 irreducible k-points): 3 s on 4 vCPUs (AMD EPYC).", "Together these used 40 vCPU-minutes."]}}